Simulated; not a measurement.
{"formula": "KSr4(BO3)3", "space_group": "Ama2", "property": "Seebeck coefficient against doping and temperature", "of": {"carriers": "electrons"}, "method": {"name": "Boltzmann equation at a constant relaxation time, on HSE06's bands with spin–orbit coupling, as our own script fitted them to its levels and r²SCAN's", "program": "The DFT code and BoltzTraP2 26.3.1", "known_error": "In our only tests with gaps over 1 eV in r²SCAN, on three oxides and TiCoSb, whose gaps reach 2.2 eV, it fell short of all 14 measured coefficients, typically by a third. Our checks add no k-points between the lines that a note describes, so a value can occasionally be off by several times what they show, above all where many bands cross near an edge, as in a supercell."}, "notes": ["Each mass is that of one parabolic band with as many electrons and the same conductivity or Seebeck coefficient.", "The values without an axis are for grains of all orientations side by side.", "While one sign of carrier conducts, the coefficient depends on how the relaxation time changes with energy, and not on its length. The second set of values has scattering in proportion to the density of states, which in doped crystals missed measurements by more, nearly always falling short, and sometimes had the wrong sign.", "The highest power factor is sought among the dopings of 10¹⁷ to 10²¹ per cm³ that give the coefficient the carriers' own sign, and leave the Fermi level within 0.5 eV of the gap.", "Doping only moves the Fermi level in the static crystal's bands, which is crude at 10²¹ per cm³. Phonon drag and polarons are left out, and whether the crystal can be so doped or so heated isn't calculated.", "The remaining notes are on the crystal's structure and ground state.", "The gap in r²SCAN is typically 20 to 30% too narrow, by our tests."], "values": {"net_doping_per_cm3": [1e+18, 1e+19, 1e+20, 1e+21], "seebeck_coefficient_microvolt_per_K": {"300 K": [-404, -214, -69, null], "600 K": [-494, -299, -124, null], "900 K": [-547, -350, -166, null]}, "seebeck_coefficient_with_scattering_by_density_of_states_microvolt_per_K": {"300 K": [-360, -172, -45, null], "600 K": [-447, -253, -87, null], "900 K": [-498, -302, -122, null]}, "seebeck_coefficient_by_axis_microvolt_per_K": {"a": {"300 K": [null, null, -69, null], "600 K": [-495, -299, -125, null], "900 K": [-548, -352, -167, null]}, "b": {"300 K": [-404, -214, -69, null], "600 K": [-495, -299, -124, null], "900 K": [-548, -351, -167, null]}, "c": {"300 K": [-404, -213, -68, null], "600 K": [-493, -298, -123, null], "900 K": [-546, -349, -164, null]}}, "conductivity_over_relaxation_time_1e18_per_ohm_m_s": {"300 K": [0.056, 0.55, 5.3, null], "600 K": [0.054, 0.54, 5.2, null], "900 K": [0.053, 0.52, 5.1, null]}, "conductivity_over_relaxation_time_by_axis_1e18_per_ohm_m_s": {"a": {"300 K": [null, null, 5.5, null], "600 K": [0.056, 0.56, 5.4, null], "900 K": [0.055, 0.55, 5.3, null]}, "b": {"300 K": [0.061, 0.61, 5.9, null], "600 K": [0.06, 0.59, 5.8, null], "900 K": [0.058, 0.58, 5.6, null]}, "c": {"300 K": [0.049, 0.48, 4.6, null], "600 K": [0.047, 0.47, 4.5, null], "900 K": [0.045, 0.45, 4.4, null]}}, "fermi_level_above_the_conduction_band_bottom_eV": {"300 K": [-0.06, 0.01, 0.15, null], "600 K": [-0.17, -0.04, 0.13, null], "900 K": [-0.3, -0.12, 0.11, null]}, "conductivity_mass_in_electron_masses": {"300 K": [0.51, 0.51, 0.53, null], "600 K": [0.52, 0.52, 0.54, null], "900 K": [0.54, 0.54, 0.55, null]}, "seebeck_mass_in_electron_masses": {"300 K": [0.5, 0.5, 0.51, null], "600 K": [0.5, 0.5, 0.51, null], "900 K": [0.51, 0.51, 0.51, null]}, "highest_power_factor_over_relaxation_time_1e10_W_per_m_K2_s": {"300 K": 3.0, "600 K": 8.1, "900 K": 14}, "doping_at_that_power_factor_per_cm3": {"300 K": 3e+19, "600 K": 9e+19, "900 K": 1e+20}, "seebeck_coefficient_at_that_power_factor_microvolt_per_K": {"300 K": -133, "600 K": -134, "900 K": -139}, "gap_of_these_bands_eV": 6.0}, "structure": {"cell": {"a": 11.033, "b": 11.971, "c": 6.89}, "sites": [["K", "4b", 0.25, 0.0832, 0.0024], ["Sr", "4a", 0, 0, 0.4566], ["Sr", "4b", 0.25, 0.3544, 0.2362], ["Sr", "8c", 0.0298, 0.2851, 0.6031], ["B", "4a", 0, 0, 0.8867], ["B", "4b", 0.25, 0.1246, 0.43], ["B", "4b", 0.25, 0.3296, 0.8153], ["O", "4a", 0, 0, 0.0858], ["O", "4b", 0.25, 0.0454, 0.5723], ["O", "4b", 0.25, 0.3541, 0.6206], ["O", "8c", 0.0257, 0.4022, 0.2865], ["O", "8c", 0.1419, 0.1659, 0.3501], ["O", "8c", 0.1419, 0.3132, 0.916]], "relaxed_in": "r²SCAN", "starting_structure": "a measured one from the Crystallography Open Database"}, "ground_state": {"method": "r²SCAN", "program": "dft", "energy_above_hull_meV_per_atom": 0, "magnetic_order": "none"}, "notes_on_the_results": {"notes": ["The bands are r²SCAN's, corrected by a fit to HSE06's own levels at 36 k-points. Near the edges the fit misses a point that is left out of it by about 3 meV, on average.", "The bands have a gap of 6.00 eV, against a gap of 4.97 eV in r²SCAN with spin–orbit coupling.", "Within 0.3 eV of their bottom, the conduction bands have minima at Γ (one valley).", "The sums count the calculated bands' states within 1.2 eV of the band edges, with BoltzTraP2's limit on the Fermi function's argument (fd._FD_XMAX) set to 60. For the second set, our script finds the mean squared velocity at each energy in bins of 0.005 meV, on up to eight randomly shifted k-meshes.", "BoltzTraP2 interpolated the bands from 212 k-points that symmetry leaves distinct, and misses further points near the edges by about 1 meV. The crystal's lattice planes lie up to 11.0 Å apart, so each k-point near a band edge was put on a line of 12 across the zone, at right angles to those planes. As a check, the sums were repeated with lines of half as many, and with a Fourier series that is smoother from one line to the next, each time with other random shifts. That changes the given tables of Seebeck coefficients and conductivities by 4% or less, with a coefficient's size taken as at least 86 μV/K and at most 500. Any that it changes by over 5%, or doesn't give, is null, as is an axis's coefficient wherever its conductivity is. So is any mass or power factor that rests on one, or itself changes by over 10%, or whose best doping isn't settled.", "A Seebeck coefficient is also null where the Fermi level would lie over 0.5 eV beyond the gap, which wasn't calculated."]}, "run_times": {"this_property": ["r²SCAN+SOC single point with band energies, 5 runs (34 atoms, 24 k-points): from 23 s (bands at 9 k-points) to 1.9 min (bands at 26 k-points) on 16 vCPUs, summing to 4.8 min.", "Gaussian-process model of a hybrid's correction to the bands, 3 runs: 1 s each on 4 vCPUs (Intel Xeon), summing to 3 s.", "HSE06+SOC single point with band energies, 5 runs (34 atoms, 12 k-points, bands at 6 k-points, light settings): 3.4 to 8.0 min each on 32 vCPUs (Intel Xeon), summing to 24 min.", "r²SCAN+SOC single point with band energies, 2 runs (34 atoms, 24 k-points, bands at 69 k-points): 2.6 to 6.1 min each on 16 vCPUs (Intel Xeon).", "BoltzTraP2, band interpolation and Boltzmann transport, 3 runs (34 atoms, 40 bands): from 25 s (212 irreducible k-points) to 36 s (151 irreducible k-points) on 4 vCPUs (AMD EPYC), summing to 93 s.", "BoltzTraP2, band interpolation and search for valleys (34 atoms, 40 bands, 80 irreducible k-points): 3 s on 4 vCPUs (AMD EPYC).", "Together these used 16 vCPU-hours."]}}